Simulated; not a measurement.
{"series": "Ions by the loss of Cl from MoClX (X doubly bound), in the gas", "what_changes": "the ligand X", "about": "These values are gathered from the members' own records, and the series may have further members that aren't given here. A pair of members is compared in the methods that have both. The methods disagree on it if two put it in opposite orders, each by more than any stated margin, and it's otherwise too close to tell if one is within that margin. Signs are counted likewise. A percentage is null where the mean size is within the margin. Agreement between methods doesn't show that they're right.", "quantities": [{"quantity": "the threshold at 0 K of dissociative attachment, with the electron on what is lost, in eV", "methods_and_checks": ["A threshold is the least energy that an electron has to bring for the parts at rest, with no barrier or resonance calculated, and a negative one means that the step gives out energy. Single points in PySCF, in a triple-zeta basis with diffuse functions (quadruple zeta for CCSD(T)), on ωB97X-D3(BJ) structures, with a shared spin–orbit shift and, unless the value is vertical, zero-point energy. A member may never have been made. Each ion has the lowest form that any start reached. Other isomers weren't searched for, and may lie lower. Thresholds of attachment aren't checked against measurements."], "members": [{"member": "e⁻ + MoOCl → MoO + Cl⁻ (X = O)", "ωB97M-V": 1.15, "PBE0-D3(BJ)": 1.14, "r²SCAN-D4": 1.15, "B2GP-PLYP-D3(BJ)": 1.28, "CCSD(T)": 1.23}, {"member": "e⁻ + MoSCl → MoS + Cl⁻ (X = S)", "ωB97M-V": 0.86, "PBE0-D3(BJ)": 0.85, "r²SCAN-D4": 0.89, "B2GP-PLYP-D3(BJ)": 1.06, "CCSD(T)": 0.97}, {"member": "e⁻ + Mo(NtBu)Cl → Mo(NtBu) + Cl⁻ (X = NtBu, tert-butylimido)", "note": "The methods disagree on the spin of Mo(NtBu): the quintet is lower in PBE0-D3(BJ) and r²SCAN-D4, by up to 0.35 eV. The relaxed Mo(NtBu) is taken as the triplet in every method. In the reference determinant of CCSD(T), Mo(NtBu) is a mixture of spins (⟨S²⟩ is 2.23, against 2.00 for a pure triplet), which makes CCSD(T) and B2GP-PLYP-D3(BJ) less sure.", "ωB97M-V": 1.42, "PBE0-D3(BJ)": 1.75, "r²SCAN-D4": 1.89, "B2GP-PLYP-D3(BJ)": 1.55, "CCSD(T)": 1.43}], "agreement": {"margin": 0.05, "all methods": {"on_each_member's_sign": {"agree": 3, "disagree": 0}, "on_each_pair's_order": {"agree": 3, "disagree": 0}}, "PBE0-D3(BJ) against ωB97M-V": {"on_each_member's_sign": {"agree": 3, "disagree": 0}, "on_each_pair's_order": {"agree": 3, "disagree": 0}, "mean_difference": 0.103, "mean_absolute_difference_as_percent_of_the_mean_size": 10.2, "mean_absolute_difference_in_changes_between_members_as_percent_of_their_mean_size": 60.7}, "r²SCAN-D4 against ωB97M-V": {"on_each_member's_sign": {"agree": 3, "disagree": 0}, "on_each_pair's_order": {"agree": 3, "disagree": 0}, "mean_difference": 0.167, "mean_absolute_difference_as_percent_of_the_mean_size": 14.6, "mean_absolute_difference_in_changes_between_members_as_percent_of_their_mean_size": 83.9}, "B2GP-PLYP-D3(BJ) against ωB97M-V": {"on_each_member's_sign": {"agree": 3, "disagree": 0}, "on_each_pair's_order": {"agree": 3, "disagree": 0}, "mean_difference": 0.153, "mean_absolute_difference_as_percent_of_the_mean_size": 13.4, "mean_absolute_difference_in_changes_between_members_as_percent_of_their_mean_size": 12.5}, "CCSD(T) against ωB97M-V": {"on_each_member's_sign": {"agree": 3, "disagree": 0}, "on_each_pair's_order": {"agree": 3, "disagree": 0}, "mean_difference": 0.0667, "mean_absolute_difference_as_percent_of_the_mean_size": 5.8, "mean_absolute_difference_in_changes_between_members_as_percent_of_their_mean_size": 17.9}}}, {"quantity": "the threshold at 0 K of dissociative ionisation, in eV", "methods_and_checks": ["A threshold is the least energy that an electron has to bring for the parts at rest, with no barrier or resonance calculated, and a negative one means that the step gives out energy. Single points in PySCF, in a triple-zeta basis with diffuse functions (quadruple zeta for CCSD(T)), on ωB97X-D3(BJ) structures, with a shared spin–orbit shift and, unless the value is vertical, zero-point energy. A member may never have been made. Each ion has the lowest form that any start reached. Other isomers weren't searched for, and may lie lower. The check that follows covers only the members that are marked as within it. On 16 measured thresholds of dissociative ionisation (of halomethanes, three hydrides and three carbonyls), ωB97M-V is off by a mean of 0.25 eV (2.1%), which passes the limit of 3% that was set beforehand, as do its trends."], "members": [{"member": "e⁻ + MoOCl → MoO⁺ + Cl + 2 e⁻ (X = O)", "note": "The methods disagree on the spin of MoO⁺: the doublet is lower in ωB97M-V, by up to 0.10 eV. The relaxed MoO⁺ is taken as the quartet in every method.", "ωB97M-V": 12.27, "PBE0-D3(BJ)": 12.29, "r²SCAN-D4": 12.39, "B2GP-PLYP-D3(BJ)": 12.18, "CCSD(T)": 12.16}, {"member": "e⁻ + MoSCl → MoS⁺ + Cl + 2 e⁻ (X = S)", "note": "In the reference determinant of CCSD(T), MoS⁺ is a mixture of spins (⟨S²⟩ is 4.11, against 3.75 for a pure quartet), which makes CCSD(T) and B2GP-PLYP-D3(BJ) less sure.", "ωB97M-V": 11.79, "PBE0-D3(BJ)": 11.81, "r²SCAN-D4": 11.93, "B2GP-PLYP-D3(BJ)": 11.89, "CCSD(T)": 11.76}, {"member": "e⁻ + Mo(NtBu)Cl → Mo(NtBu)⁺ + Cl + 2 e⁻ (X = NtBu, tert-butylimido)", "note": "In the reference determinant of B2GP-PLYP-D3(BJ), Mo(NtBu)⁺ is a mixture of spins (⟨S²⟩ is 4.16, against 3.75 for a pure quartet), which makes B2GP-PLYP-D3(BJ) less sure.", "ωB97M-V": 10.99, "PBE0-D3(BJ)": 10.92, "r²SCAN-D4": 10.98, "B2GP-PLYP-D3(BJ)": 11.06, "CCSD(T)": 10.99}], "agreement": {"margin": 0.05, "all methods": {"on_each_member's_sign": {"agree": 3, "disagree": 0}, "on_each_pair's_order": {"agree": 3, "disagree": 0}}, "PBE0-D3(BJ) against ωB97M-V": {"on_each_member's_sign": {"agree": 3, "disagree": 0}, "on_each_pair's_order": {"agree": 3, "disagree": 0}, "mean_difference": -0.01, "mean_absolute_difference_as_percent_of_the_mean_size": 0.3, "mean_absolute_difference_in_changes_between_members_as_percent_of_their_mean_size": 7.0}, "r²SCAN-D4 against ωB97M-V": {"on_each_member's_sign": {"agree": 3, "disagree": 0}, "on_each_pair's_order": {"agree": 3, "disagree": 0}, "mean_difference": 0.0833, "mean_absolute_difference_as_percent_of_the_mean_size": 0.8, "mean_absolute_difference_in_changes_between_members_as_percent_of_their_mean_size": 11.7}, "B2GP-PLYP-D3(BJ) against ωB97M-V": {"on_each_member's_sign": {"agree": 3, "disagree": 0}, "on_each_pair's_order": {"agree": 3, "disagree": 0}, "mean_difference": 0.0267, "mean_absolute_difference_as_percent_of_the_mean_size": 0.7, "mean_absolute_difference_in_changes_between_members_as_percent_of_their_mean_size": 14.8}, "CCSD(T) against ωB97M-V": {"on_each_member's_sign": {"agree": 3, "disagree": 0}, "on_each_pair's_order": {"agree": 3, "disagree": 0}, "mean_difference": -0.0467, "mean_absolute_difference_as_percent_of_the_mean_size": 0.4, "mean_absolute_difference_in_changes_between_members_as_percent_of_their_mean_size": 8.6}}}, {"quantity": "the threshold at 0 K of dissociative attachment, with the electron on what remains, in eV", "methods_and_checks": ["A threshold is the least energy that an electron has to bring for the parts at rest, with no barrier or resonance calculated, and a negative one means that the step gives out energy. Single points in PySCF, in a triple-zeta basis with diffuse functions (quadruple zeta for CCSD(T)), on ωB97X-D3(BJ) structures, with a shared spin–orbit shift and, unless the value is vertical, zero-point energy. A member may never have been made. Each ion has the lowest form that any start reached. Other isomers weren't searched for, and may lie lower. Thresholds of attachment aren't checked against measurements."], "members": [{"member": "e⁻ + MoOCl → MoO⁻ + Cl (X = O)", "note": "The methods disagree on the spin of MoO⁻: the sextet is lower in PBE0-D3(BJ) and r²SCAN-D4, by up to 0.23 eV. The relaxed MoO⁻ is taken as the quartet in every method.", "ωB97M-V": 3.55, "PBE0-D3(BJ)": 3.74, "r²SCAN-D4": 3.84, "B2GP-PLYP-D3(BJ)": 3.74, "CCSD(T)": 3.51}, {"member": "e⁻ + MoSCl → MoS⁻ + Cl (X = S)", "ωB97M-V": 2.9, "PBE0-D3(BJ)": 2.83, "r²SCAN-D4": 2.87, "B2GP-PLYP-D3(BJ)": 3.04, "CCSD(T)": 2.97}, {"member": "e⁻ + Mo(NtBu)Cl → Mo(NtBu)⁻ + Cl (X = NtBu, tert-butylimido)", "note": "In the reference determinant of B2GP-PLYP-D3(BJ), Mo(NtBu)⁻ is a mixture of spins (⟨S²⟩ is 4.26, against 3.75 for a pure quartet), which makes B2GP-PLYP-D3(BJ) less sure.", "ωB97M-V": 4.21, "PBE0-D3(BJ)": 4.41, "r²SCAN-D4": 4.44, "B2GP-PLYP-D3(BJ)": 4.43, "CCSD(T)": 4.18}], "agreement": {"margin": 0.05, "all methods": {"on_each_member's_sign": {"agree": 3, "disagree": 0}, "on_each_pair's_order": {"agree": 3, "disagree": 0}}, "PBE0-D3(BJ) against ωB97M-V": {"on_each_member's_sign": {"agree": 3, "disagree": 0}, "on_each_pair's_order": {"agree": 3, "disagree": 0}, "mean_difference": 0.107, "mean_absolute_difference_as_percent_of_the_mean_size": 4.3, "mean_absolute_difference_in_changes_between_members_as_percent_of_their_mean_size": 20.6}, "r²SCAN-D4 against ωB97M-V": {"on_each_member's_sign": {"agree": 3, "disagree": 0}, "on_each_pair's_order": {"agree": 3, "disagree": 0}, "mean_difference": 0.163, "mean_absolute_difference_as_percent_of_the_mean_size": 5.2, "mean_absolute_difference_in_changes_between_members_as_percent_of_their_mean_size": 24.4}, "B2GP-PLYP-D3(BJ) against ωB97M-V": {"on_each_member's_sign": {"agree": 3, "disagree": 0}, "on_each_pair's_order": {"agree": 3, "disagree": 0}, "mean_difference": 0.183, "mean_absolute_difference_as_percent_of_the_mean_size": 5.2, "mean_absolute_difference_in_changes_between_members_as_percent_of_their_mean_size": 6.1}, "CCSD(T) against ωB97M-V": {"on_each_member's_sign": {"agree": 3, "disagree": 0}, "on_each_pair's_order": {"agree": 3, "disagree": 0}, "mean_difference": 0.0, "mean_absolute_difference_as_percent_of_the_mean_size": 1.3, "mean_absolute_difference_in_changes_between_members_as_percent_of_their_mean_size": 8.4}}}]}